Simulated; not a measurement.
{"formula": "C24H20O4PRe", "space_group": "I-4", "property": "effective masses", "method": {"name": "r²SCAN+rVV10 without spin–orbit coupling or phonons, as the bare bands' conductivity masses, averaged over each edge's carriers at 300 K", "program": "The DFT code and BoltzTraP2 26.3.1"}, "notes": ["A carrier's mass is the harmonic mean over directions.", "The distance to the next band is the least at one k-point, among the states within 0.1 eV of the edge.", "A density-of-states mass gives the effective density of states at 300 K, and can lie under the conductivity mass where a band isn't parabolic.", "Coordinates of k are in the reciprocal axes of the conventional cell.", "The remaining notes are on the crystal's structure and ground state.", "In a crystal of molecules, the gap in r²SCAN+rVV10 was typically 35 to 45% narrower than by G₀W₀ in our tests."], "caution": "Some of these results are doubtful; see the notes after them.", "structure": {"cell": {"a": 12.287, "c": 6.788}, "sites": [["Re", "2a", 0, 0, 0], ["H", "8g", 0.0107, 0.261, 0.2963], ["H", "8g", 0.0324, 0.6661, 0.9554], ["H", "8g", 0.0836, 0.8623, 0.523], ["H", "8g", 0.0942, 0.2357, 0.7388], ["H", "8g", 0.2209, 0.7916, 0.7556], ["C", "8g", 0.0481, 0.7058, 0.3985], ["C", "8g", 0.054, 0.3519, 0.962], ["C", "8g", 0.0708, 0.5945, 0.4052], ["C", "8g", 0.1025, 0.7762, 0.5251], ["C", "8g", 0.1254, 0.2967, 0.8392], ["C", "8g", 0.18, 0.7363, 0.6558], ["P", "2c", 0, 0.5, 0.25], ["O", "8g", 0.1054, 0.9552, 0.852]], "relaxed_in": "r²SCAN+rVV10", "starting_structure": "a measured one from the Crystallography Open Database"}, "values": {"electron_mass_mₑ": 7.4, "electron_masses_by_direction_mₑ": {"in the ab plane": 29, "along c": 3.0}, "electron_density_of_states_mass_mₑ": 9.4, "effective_density_of_conduction_states_at_300_K_per_cm3": 7.2e+20, "conduction_bottom_at": "near k = (0, 0, 0.59)", "distance_to_the_next_conduction_band_eV": 0.22, "hole_mass_mₑ": 15, "hole_masses_by_direction_mₑ": {"in the ab plane": 21, "along c": 9.5}, "hole_density_of_states_mass_mₑ": 13, "effective_density_of_valence_states_at_300_K_per_cm3": 1.2e+21, "valence_top_at": "near k = (0.17, 0.33, 0)", "distance_to_the_next_valence_band_eV": 0.0}, "ground_state": {"method": "r²SCAN+rVV10", "program": "dft", "energy_above_hull_meV_per_atom": 208, "magnetic_order": "none"}, "notes_on_the_results": {"notes": ["A check of the slopes at some points suggests that the interpolation makes the holes about 9% too heavy.", "The remaining notes are on the crystal's structure and ground state.", "The crystal's relaxation moved far from the starting structure."], "on_the_method": {"known_error": "We have no test on crystals of molecules or on bands as narrow as its electrons' and holes', whose masses depend strongly on the functional, and whose real carriers often hop as small polarons."}}, "run_times": {"this_property": ["r²SCAN+rVV10 single point with band energies, 6 runs (50 atoms, 24 k-points): from 9 s (bands at 2 k-points) to 1.9 min (bands at 320 k-points) on 16 vCPUs (Intel Xeon), summing to 5.8 min.", "BoltzTraP2, band interpolation and Boltzmann transport (50 atoms, 12 bands, 146 irreducible k-points): 5 s on 4 vCPUs (AMD EPYC).", "Together these used 93 vCPU-minutes."]}}